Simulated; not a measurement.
{"formula": "Cu2Au2Sb", "space_group": "P4/mbm", "property": "orbital make-up of the electronic states", "method": {"name": "r²SCAN, with Löwdin's projections of the states", "program": "our DFT code", "known_error": "In our tests on 61 crystals, our DFT code and VASP agreed within 0.05 eV on a centre and 1 point on a share nine times in ten, but another choice of orbitals often changes a share by 10 to 60% of itself, and typically moves a centre by 0.1 eV, or by 0.3 for an early metal's d and 0.7 for a metal's p."}, "notes": ["Our DFT code projects the states on free atoms' orbitals, made orthogonal by Löwdin's method, and our own script averages over energy, so counts and shares are approximate.", "A shell's centre is the mean energy of the middle 80% of its filled states, over all its element's atoms, and its marks are the means around their 10% and 90% points. Its count includes its share of the bonds, so a formally empty shell has one too.", "Energies are from the Fermi level, and states are counted down to −12 eV, or −17 for Sb 5s and Sb 5p. A shell may have gaps between its marks, so its centre is a mean and needn't be a level. Weight in a distant band can pull a mark far out, and the centre too.", "Densities of states are of both spins, and are converged to about 5%, except beside narrow peaks and in dips. Those at the Fermi level are averaged over about 0.1 eV, so beside a steep edge they take in its tail.", "The rest of the states lies in shells that aren't named, such as most elements' outer s, or in no orbital, as between the atoms. Most metals' empty p shells aren't projected on, so their neighbours' counts and shares take in part of that weight.", "These states are calculated without spin–orbit coupling, which would split Au 5d and Sb 5p."], "structure": {"cell": {"a": 6.984, "c": 3.438}, "sites": [["Cu", "4g", 0.1358, 0.6358, 0], ["Au", "4h", 0.3454, 0.8454, 0.5], ["Sb", "2a", 0, 0, 0]], "relaxed_in": "r²SCAN", "starting_structure": "a calculated one from the Alexandria database"}, "values": {"filled_shells": {"Cu 3d": {"electrons_per_atom": 9.8, "centre_eV": -3.04, "lower_mark_eV": -4.9, "upper_mark_eV": -2.2}, "Au 5d": {"electrons_per_atom": 9.7, "centre_eV": -4.82, "lower_mark_eV": -6.2, "upper_mark_eV": -2.7}, "Sb 5s": {"electrons_per_atom": 1.8, "centre_eV": -9.51, "lower_mark_eV": -11.7, "upper_mark_eV": -2.5}, "Sb 5p": {"electrons_per_atom": 3.5, "centre_eV": -4.15, "lower_mark_eV": -7.3, "upper_mark_eV": -0.8}}, "states_at_the_fermi_level_per_eV_per_atom": 0.33, "mean_states_per_eV_per_atom_in_ranges_from_the_fermi_level": {"−1.5 to 0 eV": 0.33, "−0.3 to 0 eV": 0.28, "0 to 0.3 eV": 0.35, "0 to 1.5 eV": 0.31}, "shares_at_the_fermi_level_percent": {"Sb 5p": 35, "Cu 3d": 12, "Au 5d": 10, "Sb 5s": 4, "the rest": 39}, "states_at_the_fermi_level_per_eV_per_atom_of_its_element": {"Cu 3d": 0.095, "Au 5d": 0.085, "Sb 5s": 0.07, "Sb 5p": 0.57}}, "ground_state": {"method": "r²SCAN", "program": "our DFT code", "energy_above_hull_meV_per_atom": 134, "magnetic_order": "none"}, "notes_on_the_results": {"notes": ["Within 1.5 eV of the Fermi level the density of states, per eV and atom and averaged over about 0.1 eV, is highest (0.47) at the lower end of that range. Within 1.5 eV of the Fermi level it is lowest (0.22) at −0.40 eV."]}, "run_times": {"this_property": ["Our DFT code, r²SCAN single point with density of states (10 atoms, 250 k-points, 1,900-point k-mesh for the density of states): 14 s on 16 vCPUs (AMD EPYC)."]}}